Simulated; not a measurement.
{"formula": "Li4CrOsO6", "space_group": "C2", "property": "magnetic ground state among collinear orders", "method": {"name": "r²SCAN+U (U = 1 eV on Cr)", "program": "dft", "known_error": "On oxides and halides with a U in our tests, it told rightly whether a magnet has a net moment or is an antiferromagnet in 158 of 184, missed measured ordered moments by 0.3 μB on average, and gave an order to 10 of 11 that really have none. Its competing phases and elements may have used any of our builds. Put on one zero, their energies agreed within 0.13 meV per atom in nine of ten, but about one magnetic run in fifty ended in another state."}, "notes": ["The moments are spins alone, and a site's is that within a sphere whose radius is about 0.4 of its atom's shortest bond. That holds only a third to three quarters of a 4d or 5d ion's spin.", "A label such as O1 counts that element's sites, in the structure's order.", "The values with spin–orbit coupling rest on a further run, with no atom moved and the spins started along c. All the others leave it out.", "With spin–orbit coupling a gap in r²SCAN+U is usually too narrow, so it needn't be nearer the real one than the gap without.", "The magnetic orders were compared without spin–orbit coupling, which is strong on Os, and can change which is lowest."], "caution": "Some of these results are doubtful; see the notes after them.", "values": {"magnetic_order": "antiferromagnetic", "kind_of_order_is_decided_in_this_method": true, "net_moment_μB_per_formula_unit": 0.0, "site_moments_μB": {"Cr": [2.39, -2.39], "Os": [1.36, -1.36], "O1": [0.11, -0.11], "O2": [0.12, -0.12], "O3": [0.12, -0.12]}, "with_spin_orbit": {"sizes_of_spin_moments_μB": {"Cr": 2.39, "Os": 1.32}}, "without_it_on_the_same_k_points": {"sizes_of_spin_moments_μB": {"Cr": 2.39, "Os": 1.36}}, "list_of_orders": [{"order": "the ground state's order (spins opposed in all of the Cr–Os pairs at 2.94 Å, none at 5.06 Å and 1/4 of the Cr–Cr pairs at 5.08 Å)", "energy_meV_per_magnetic_atom": -45}, {"order": "Cr opposed to Os (spins opposed in all of the Cr–Os pairs at 2.94 Å, all at 5.06 Å and none of the Cr–Cr pairs at 5.08 Å)", "energy_meV_per_magnetic_atom": -43}, {"order": "spins opposed in 2/3 of the Cr–Os pairs at 2.94 Å, none at 5.06 Å and 3/4 of the Cr–Cr pairs at 5.08 Å", "energy_meV_per_magnetic_atom": -31}, {"order": "parallel spins", "energy_meV_per_magnetic_atom": 0}]}, "structure": {"cell": {"a": 5.049, "b": 8.726, "c": 5.09, "beta": 109.48}, "sites": [["Li", "2a", 0, 0, 0], ["Li", "2a", 0, 0.3184, 0], ["Li", "2a", 0, 0.6633, 0], ["Li", "2b", 0, 0.16, 0.5], ["Cr", "2b", 0, 0.8272, 0.5], ["Os", "2b", 0, 0.4934, 0.5], ["O", "4c", 0.2292, 0.6591, 0.7344], ["O", "4c", 0.2459, 0.4865, 0.2694], ["O", "4c", 0.2498, 0.8356, 0.2685]], "relaxed_in": "r²SCAN+U (U = 1 eV on Cr)", "starting_structure": "a calculated one from the Open Quantum Materials Database"}, "ground_state": {"method": "r²SCAN+U", "program": "dft", "energy_above_hull_meV_per_atom": 0}, "notes_on_the_results": {"notes": ["By their coarse meshes of k-points, the list's energies can be several meV off.", "Spins are opposed in all of the Cr–Os pairs at 2.91 Å.", "This is the lowest state found from 13 collinear starts. The list's distances and energies, per Cr or Os atom, are from rougher runs with fewer k-points, on the structure relaxed from parallel spins. With the two compared states relaxed and with the full k-points, this state lies 52 meV per Cr or Os atom below parallel spins. The list leaves out further states, from −30 up.", "The crystal has moments on Os, which has no U, and in our tests on such compounds the gap in r²SCAN+U was typically a third of HSE06's."]}}